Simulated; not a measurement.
{"formula": "C8H11Cl2CuN2", "space_group": "P-1", "property": "effective masses", "method": {"name": "r²SCAN+rVV10 without spin–orbit coupling or phonons, as the bare bands' conductivity masses, averaged over each edge's carriers at 300 K", "program": "The DFT code and BoltzTraP2 26.3.1"}, "notes": ["A carrier's mass is the harmonic mean over directions.", "The distance to the next band is the least at one k-point, among the states within 0.1 eV of the edge.", "A density-of-states mass gives the effective density of states at 300 K, and can lie under the conductivity mass where a band isn't parabolic.", "Values are capped at 50 mₑ. A heavier mass is only rough, and the interpolation's noise can make it far too light.", "Coordinates of k are in the reciprocal axes of the conventional cell.", "The remaining notes are on the crystal's structure and ground state.", "r²SCAN binds monovalent Cu in halides too weakly against divalent Cu and the metal, by 0.3 to 0.5 eV for each Cu atom in our tests against measurement. So it makes the real CuCl, CuBr and CuI unstable, and halides with less Cu too stable.", "r²SCAN+rVV10 puts Cu's and Ag's filled d levels too high, so such a compound's gap is typically 0.6 to 1.1 eV too narrow, and can close."], "caution": "Some of these results are doubtful; see the notes after them.", "values": {"electron_mass_mₑ": 8.1, "electron_masses_by_direction_mₑ": {"at 5° from c": 3.9, "at 10° from a": 11, "normal to the ac plane": 41}, "electron_density_of_states_mass_mₑ": 6.2, "effective_density_of_conduction_states_at_300_K_per_cm3": 3.9e+20, "conduction_bottom_at": "zone-boundary point k = (0.5, 0.5, 0)", "distance_to_the_next_conduction_band_eV": 0.21, "hole_mass_mₑ": 33, "hole_masses_by_direction_mₑ": {"at 7° from c": 17, "at 15° from the normal to the bc plane": 34, "at 3° from the normal to the ac plane": "over 50"}, "hole_density_of_states_mass_mₑ": 17, "effective_density_of_valence_states_at_300_K_per_cm3": 1.8e+21, "valence_top_at": "zone-boundary point k = (0.5, 0, 0)", "distance_to_the_next_valence_band_eV": 0.19}, "structure": {"cell": {"a": 6.634, "b": 8.425, "c": 9.322, "alpha": 78.57, "beta": 75, "gamma": 72.96}, "sites": [["N", "2i", 0.021, 0.205, 0.2477], ["N", "2i", 0.237, 0.0376, 0.0629], ["H", "2i", 0.0153, 0.8216, 0.2044], ["H", "2i", 0.0054, 0.4592, 0.1892], ["H", "2i", 0.1156, 0.5531, 0.3792], ["H", "2i", 0.1743, 0.6496, 0.5908], ["H", "2i", 0.2049, 0.3324, 0.0674], ["H", "2i", 0.2702, 0.1381, 0.5674], ["H", "2i", 0.2869, 0.1327, 0.9907], ["H", "2i", 0.2705, 0.9267, 0.0226], ["H", "2i", 0.3397, 0.4174, 0.4662], ["H", "2i", 0.3697, 0.8644, 0.4564], ["H", "2i", 0.4063, 0.2106, 0.2907], ["Cu", "2i", 0.4762, 0.4915, 0.1888], ["C", "2i", 0.0289, 0.065, 0.7443], ["C", "2i", 0.0798, 0.0605, 0.1852], ["C", "2i", 0.1305, 0.3416, 0.185], ["C", "2i", 0.1394, 0.7704, 0.628], ["C", "2i", 0.1887, 0.0402, 0.6182], ["C", "2i", 0.2465, 0.8894, 0.557], ["C", "2i", 0.2561, 0.4465, 0.3744], ["C", "2i", 0.2899, 0.3314, 0.2777], ["Cl", "2i", 0.2771, 0.6668, 0.9858], ["Cl", "2i", 0.3755, 0.3188, 0.7681]], "relaxed_in": "r²SCAN+rVV10", "starting_structure": "a measured one from the Crystallography Open Database"}, "ground_state": {"method": "r²SCAN+rVV10", "program": "dft", "energy_above_hull_meV_per_atom": 203, "magnetic_order": "none"}, "notes_on_the_results": {"notes": ["The valence band comes within 0.02 eV of its top at the zone-boundary point k = (0.5, 0.5, 0) too.", "Holes, whose edge lies at the zone-boundary point k = (0.5, 0, 0): 17.1 mₑ at 7° from c, 34.4 at 15° from the normal to the bc plane and 370 at 3° from the normal to the ac plane, with a harmonic mean of 33.3. Their band comes within 0.02 eV of that edge at the zone-boundary point k = (0.5, 0.5, 0), where the gap counts as direct. Their density-of-states mass, with all bands and valleys, is 17.4 mₑ. At the edge's own wavevector, the next band lies 0.38 eV lower. Among the states within 0.1 eV of the edge, that vertical distance falls to about 0.19 eV.", "HSE06 puts a band edge in another valley, so the masses may differ from these.", "The remaining notes are on the crystal's structure and ground state.", "Its volume ends 5% smaller than in the measured structure from which it began. The calculation leaves out thermal and zero-point expansion."], "on_the_method": {"known_error": "We have no test on crystals of molecules or on bands as narrow as its electrons' and holes', whose masses depend strongly on the functional, and whose real carriers often hop as small polarons."}}, "run_times": {"this_property": ["r²SCAN+rVV10 single point with band energies, 5 runs (48 atoms, 24 k-points): from 9 s (bands at 1 k-point) to 41 s (bands at 320 k-points) on 16 vCPUs (AMD EPYC), summing to 2.3 min.", "BoltzTraP2, band interpolation and Boltzmann transport (48 atoms, 6 bands, 328 irreducible k-points): 3 s on 4 vCPUs (Intel Xeon).", "Together these used 37 vCPU-minutes."]}}